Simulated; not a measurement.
{"formula": "SrZnSnSe4", "space_group": "Ama2", "property": "electric field gradients and quadrupole couplings", "method": {"name": "r²SCAN+rVV10", "program": "dft", "known_error": "In our tests on 74 crystals, 83 quadrupole couplings of various elements lay typically 10% from the measured ones, and within 25% four times in five, though small ones can be far off."}, "notes": ["The gradients are for atoms at rest. Vzz is the tensor's principal value of largest size. A coupling is the size of eQVzz/h, for the isotope's tabulated quadrupole moment Q (Stone, IAEA, INDC(NDS)-0833, 2021). A site's number counts its element's sites in the structure's order.", "Spin–orbit coupling is left out, which can move the gradients at and beside Sn. In our tests it moved some heavy elements' by next to nothing, and Bi's in Bi₂Se₃ by over half.", "The remaining notes are on the crystal's structure and ground state.", "The gap in r²SCAN+rVV10 is typically 20 to 30% too narrow, by our tests."], "values": {"sites": {"Sr": {"Vzz_1e21_V_per_m2": 2.71, "asymmetry": 0.65, "isotope": "87Sr", "quadrupole_coupling_size_MHz": 20.0, "highest_NQR_line_MHz": 3.22}, "Zn": {"Vzz_1e21_V_per_m2": -3.07, "asymmetry": 0.8, "Vzz_axis": "towards a neighbouring Se", "isotope": "67Zn", "quadrupole_coupling_size_MHz": 9.06, "highest_NQR_line_MHz": 2.48}, "Sn": {"Vzz_1e21_V_per_m2": -5.98, "asymmetry": 0.24}, "Se1": {"Vzz_1e21_V_per_m2": 24.9, "asymmetry": 0.76}, "Se2": {"Vzz_1e21_V_per_m2": 32.7, "asymmetry": 0.31}, "Se3": {"Vzz_1e21_V_per_m2": 27.6, "asymmetry": 0.57}}}, "structure": {"cell": {"a": 10.876, "b": 10.957, "c": 6.569}, "sites": [["Sr", "4a", 0, 0, 0], ["Zn", "4b", 0.25, 0.1503, 0.4306], ["Sn", "4b", 0.25, 0.2791, 0.9977], ["Se", "4b", 0.25, 0.0852, 0.7785], ["Se", "4b", 0.25, 0.4486, 0.7447], ["Se", "8c", 0.075, 0.2516, 0.2522]], "relaxed_in": "r²SCAN+rVV10", "starting_structure": "a calculated one, made by putting other elements into a structure from the Materials Project or the Crystallography Open Database and relaxing it with the learned potential PET-OMat"}, "ground_state": {"method": "r²SCAN+rVV10", "program": "dft", "energy_above_hull_meV_per_atom": 12, "magnetic_order": "none"}, "run_times": {"this_property": ["r²SCAN+rVV10 single point with electric field gradients (14 atoms, 108 k-points): 55 s on 4 vCPUs (AMD EPYC)."]}}